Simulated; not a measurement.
{"formula": "Ga3AlAs4", "space_group": "P-43m", "property": "a dopant's or impurity's charge states, levels and formation energy", "of": {"defect": "Ti on Ga's site"}, "series": ["Guests on Ga's site in Ga3AlAs4 (P-43m)", "Ti on Ga's site in different crystals"], "results": {"r²SCAN": {"method": {"name": "r²SCAN supercell at one k-point, searched from several starting structures in PBEsol, corrected for its size, and set against HSE06's band edges, with the energies of the states that are stable or nearly so from a larger supercell of 96 atoms at four k-points", "program": "VASP 6.6.1 for the supercells and the alignment of the band edges, and our DFT code for the host's permittivities, gap in HSE06 and competing phases, with our own scripts for the search, the relaxations and the size correction", "known_error": "As it's run here, against 45 measured levels of 3d metals on a site (19 in Si or Ge), this method was 0.21 eV off on average, or 17% of the gap (101% at worst), and mostly too high, where guessing mid-gap is 24% off. Any that it didn't find in the gap (8) count as at its edge. That missed our pass mark, since it often mistook the change from one guest to another. As it's run here, 30 levels of 3d metals were 0.19 eV from measured ones on average, or 22% of their mean depth, and mostly too high. Any that it didn't find in the gap (1) count as at its edge. The tests of the method as it's run here weren't blind: the calculation, and our rules for which values count, were refined after results on those cases had been seen, though nothing was fitted to them. With earlier builds and no larger supercell, a blind test passed our mark on 28 levels of Ti to Cu, nearly all in tetrahedral semiconductors, whose depths were 0.18 eV from measured ones on average (21% of the mean depth), though both in gaps of over 3.5 eV were 0.8 eV too high. Formation energies were checked only for 8 interstitial 3d metals in Si, and were 0.43 eV (16%) from measured ones on average, and mostly too low.", "formation_energies": "They are VASP's, all lowered by 0.04 eV, which is our DFT code's difference from it on single points at a charge of 0, each with its own elements. That is because VASP's PAW files here are lighter."}, "values": {"host_band_gap_in_HSE06_eV": 1.67, "stable_charges": [1, 0, -1], "transition_levels": [{"charges": "+1/0", "above_valence_band_eV": 0.64, "below_conduction_band_eV": 1.03}, {"charges": "0/-1", "above_valence_band_eV": 1.36, "below_conduction_band_eV": 0.31}], "formation_energy_with_fermi_level_at_valence_band_top_eV": {"+1": 1.02, "0": 1.66, "-1": 3.02}, "formation_energy_with_fermi_level_in_mid_gap_eV": 1.66, "growth_for_these_energies": {"favours_the_defect": "most", "chemical_potentials_from_elements_at_0_K_eV": {"Ti": -2.13, "Ga": -0.9}, "in_equilibrium_with": ["solid GaAs from the Materials Project", "solid TiAs from the Materials Project"]}, "unpaired_electrons": {"+1": 0, "0": 1, "-1": 2}, "capture_of_a_carrier": {"check_of_the_relaxation_energy": {"method": "r²SCAN in VASP, on its own structures, corrected for each cell's size", "in_the_first_supercell_at_one_k_point_eV": 0.1, "in_96_atoms_with_four_k_points_eV": 0.11}, "charge_before": 1, "captures": "electron", "zero_phonon_line_eV": 1.03, "relaxation_energy_eV": 0.1, "mean_phonon_energy_meV": null, "huang_rhys_factor": null, "classical_barrier_to_nonradiative_capture_eV": null, "emission_peak_if_radiative_eV": 0.93, "emission_width_at_300_K_eV": 0.17}}, "bader_charges": {"method": "Bader's partition of r²SCAN's density in our DFT code, on VASP's structures and spins, in units of e. They are usually much smaller than formal charges.", "by_the_cell's_charge": {"+1": {"guest": 1.57, "atom_that_it_replaces": 0.77, "nearest_neighbours": [{"element": "As", "count": 4, "mean_charge": -1.23, "in_the_perfect_crystal": -1.1}]}, "0": {"guest": 1.47, "atom_that_it_replaces": 0.77, "nearest_neighbours": [{"element": "As", "count": 4, "mean_charge": -1.28, "in_the_perfect_crystal": -1.1}]}, "−1": {"guest": 1.28, "atom_that_it_replaces": 0.77, "nearest_neighbours": [{"element": "As", "count": 4, "mean_charge": -1.31, "in_the_perfect_crystal": -1.1}]}}}, "second_code": {"method": "Our DFT code repeated the stable states in r²SCAN as single points on VASP's structures and spins, with its own PAW files and its own energies of the elements. It then searched each for a lower electronic state, with the spin free and the atoms held. The structures, the band edges, any change in a larger supercell and any hydrogen-like estimate are taken from the first calculation, so those aren't checked.", "levels_above_valence_band": {"(+1/0)": {"VASP_eV": 0.64, "dft_eV": 0.61, "difference_as_percent_of_the_gap": -1.9}, "(0/−1)": {"VASP_eV": 1.36, "dft_eV": 1.36, "difference_as_percent_of_the_gap": -0.1}}, "formation_energy_from_the_elements_in_mid_gap": {"VASP_eV": 0.48, "dft_eV": 0.43, "difference_as_percent": -9.0}, "search_by_charge": {"+1": "It found no state more than 0.05 eV lower.", "0": "It found no state more than 0.05 eV lower.", "−1": "It found no state more than 0.05 eV lower."}}, "g0w0": {"method": "Our DFT code ran G₀W₀ from r²SCAN, without spin–orbit coupling, on the host's own cell, with a k-mesh of 3×3×3, and on the defect's closed shells, with the supercell's 48 sites and one k-point. A closed shell's quasiparticle gives the level with the atoms held, and our own code corrects that for the cell's size, taking its charge as a point. VASP's energy of the relaxation that follows is added where an electron leaves, and subtracted where one arrives. A level that takes several electrons at once is the mean of its steps. These levels weren't converged in the cell's size or checked against measurements, and a d or f level can depend strongly on the functional from which G₀W₀ starts.", "host's_gap_eV": 1.77, "levels": {"(+1/0)": {"r²SCAN's_level_as_percent_of_HSE06's_gap": 38, "G₀W₀'s_level_above_its_valence_band_eV": 0.87, "as_percent_of_its_gap": 49, "steps": [{"from_charge": 1, "to_charge": 0, "G₀W₀'s_level_with_the_atoms_held_eV": 0.94, "r²SCAN's_relaxation_energy_eV": 0.1, "change_in_a_larger_supercell_eV": 0.03}]}}}}, "HSE06": {"method": {"name": "HSE06 supercell at one k-point, with the atoms relaxed from where r²SCAN left them after a search in PBEsol, and corrected for its size, with r²SCAN's changes of energy in a larger supercell of 96 atoms at four k-points", "program": "Our DFT code, after the semilocal runs in VASP 6.6.1, with our own scripts for the search, the relaxations and the size correction", "known_error": "As it's run here, against 45 measured levels of 3d metals on a site (19 in Si or Ge), this method was 0.18 eV off on average, or 16% of the gap (101% at worst), where guessing mid-gap is 24% off. Any that it didn't find in the gap (7) count as at its edge. That missed our pass mark, since it often mistook the change from one guest to another. As it's run here, 30 levels of 3d metals were 0.18 eV from measured ones on average, or 21% of their mean depth. Any that it didn't find in the gap (5) count as at its edge. The tests of the method as it's run here weren't blind: the calculation, and our rules for which values count, were refined after results on those cases had been seen, though nothing was fitted to them."}, "values": {"host_band_gap_eV": 1.67, "stable_charges": [1, 0, -1], "transition_levels": [{"charges": "+1/0", "above_valence_band_eV": 0.35, "below_conduction_band_eV": 1.32}, {"charges": "0/-1", "above_valence_band_eV": 1.32, "below_conduction_band_eV": 0.35}], "capture_of_a_carrier": {"check_of_the_relaxation_energy": {"method": "r²SCAN in VASP, on its own structures, corrected for each cell's size", "in_the_first_supercell_at_one_k_point_eV": 0.08, "in_96_atoms_with_four_k_points_eV": 0.09}, "charge_before": -1, "captures": "hole", "zero_phonon_line_eV": 1.32, "relaxation_energy_eV": 0.1, "mean_phonon_energy_meV": null, "huang_rhys_factor": null, "classical_barrier_to_nonradiative_capture_eV": null, "emission_peak_if_radiative_eV": 1.22, "emission_width_at_300_K_eV": 0.17}}}, "DD-RSH-CAM": {"method": {"name": "DD-RSH-CAM supercell at one k-point, with the atoms relaxed from where r²SCAN left them after a search in PBEsol, and corrected for its size, with r²SCAN's changes of energy in a larger supercell of 96 atoms at four k-points", "program": "Our DFT code, after the semilocal runs in VASP 6.6.1, with our own scripts for the search, the relaxations and the size correction", "known_error": "As it's run here, against 42 measured levels of 3d metals on a site (19 in Si or Ge), this method was 0.23 eV off on average, or 19% of the gap (89% at worst), where guessing mid-gap is 24% off. Any that it didn't find in the gap (7) count as at its edge. That missed our pass mark, since it often mistook the change from one guest to another. It gave no value for 3 more. As it's run here, 27 levels of 3d metals were 0.44 eV from measured ones on average, or 51% of their mean depth. We count that as a miss. Any that it didn't find in the gap (7) count as at its edge. It gave no value for 3 more, which may be the harder ones. The tests of the method as it's run here weren't blind: the calculation, and our rules for which values count, were refined after results on those cases had been seen, though nothing was fitted to them."}, "values": {"host_band_gap_eV": 1.89, "stable_charges": [1, 0, -1], "transition_levels": [{"charges": "+1/0", "above_valence_band_eV": 0.22, "below_conduction_band_eV": 1.67}, {"charges": "0/-1", "above_valence_band_eV": 1.28, "below_conduction_band_eV": 0.61}], "capture_of_a_carrier": {"check_of_the_relaxation_energy": {"method": "r²SCAN in VASP, on its own structures, corrected for each cell's size", "in_the_first_supercell_at_one_k_point_eV": 0.08, "in_96_atoms_with_four_k_points_eV": 0.09}, "charge_before": -1, "captures": "hole", "zero_phonon_line_eV": 1.28, "relaxation_energy_eV": 0.12, "mean_phonon_energy_meV": 30, "huang_rhys_factor": 4.0, "classical_barrier_to_nonradiative_capture_eV": 2.79, "emission_peak_if_radiative_eV": 1.16, "emission_width_at_300_K_eV": 0.2}}}}, "agreement": "The functionals r²SCAN, HSE06 and DD-RSH-CAM agree that this defect can turn positive (a donor level) or negative (an acceptor level), and that it is stable at a charge of +1, 0 and −1. A level counts here however deep it is, and needn't dope the crystal. Of the levels that can be compared, (+1/0) differs most: r²SCAN, HSE06 and DD-RSH-CAM put it 38%, 21% and 12% of the way up their gaps, and differ by 26% of the gap. These results aren't independent: the hybrids start from r²SCAN's structures and spins, or from each other's, and try no other charge, and r²SCAN takes HSE06's band edges.", "formation_energy_from_the_elements_in_mid_gap": {"about": "The guest comes from its element at 0 K, and any atom that it replaces returns to its own, so no compound limits their chemical potentials. The Fermi level is in the middle of HSE06's gap, and each method has its own lowest charge there. The elements have r²SCAN's structures and magnetic orders in each method, but for weak moments and moves worth under 0.05 eV, and any change that r²SCAN found in a larger supercell is added in each. Unless it's noted otherwise, the r²SCAN and rev-vdW-DF2 values are VASP's, shifted by our DFT code's difference from it on single points in r²SCAN. The HSE06 value comes from the same code and supercells as its levels, with no dispersion forces. The rev-vdW-DF2 value comes from single points in VASP on r²SCAN's structures and spins, at each charge within 0.5 eV of the lowest in r²SCAN. HSE06's and rev-vdW-DF2's formation energies haven't been checked against measurements. HSE06's value rests on elemental Ti, and a hybrid is poorly suited to a metal with partly filled d bands.", "r²SCAN": {"program": "VASP, shifted towards our DFT code", "charge": 0, "energy_eV": 0.43}, "HSE06": {"program": "our DFT code", "charge": 0, "energy_eV": 0.28, "by_charge_with_fermi_level_at_valence_band_top_eV": {"+1": -0.07, "0": 0.28, "−1": 1.6}}, "rev-vdW-DF2": {"program": "VASP, shifted towards our DFT code", "charge": 0, "energy_eV": 0.74}, "agreement": {"on_the_sign": "they agree", "spread_eV": 0.46, "spread_as_percent_of_the_mean_size": 95}}, "explaining_quantities": {"about": "These are for the first supercell, and the charges that came out stable, except those whose energy is only an estimate. Each functional relaxes from the last one's structure, and stops once it's predicted to gain under 8 meV more (16 in r²SCAN, after its first step), so distances may be a few hundredths of an Å off its own minimum, or still the last one's. One k-point can split bonds that should be equal, by as much as 6% for a soft centre in a narrow gap, and so a splitting of that size doesn't show a real distortion. A guest's move off its site may be false too. Orbitals are Kohn–Sham ones at the supercell's one k-point, which misses the band edges, and count from that functional's own valence-band top with no correction for the cell's charge, so they aren't transition levels. The nearest atoms needn't all be bonded.", "host_band_edges_on_r²SCAN's_structure_with_the_mean_potentials_aligned": {"r²SCAN": {"valence_band_top_eV": 0.0, "conduction_band_bottom_eV": 1.28}, "HSE06": {"valence_band_top_eV": -0.18, "conduction_band_bottom_eV": 1.49}}, "host_static_permittivity_in_r²SCAN_principal_values": [12.6, 12.6, 12.6], "r²SCAN": {"moments_and_shares": "within VASP's atomic spheres", "nearest_atoms_of_the_replaced_atom_Å": {"As": [2.46, 2.46, 2.46, 2.46]}, "by_charge": {"+1": {"nearest_atoms_Å": {"As": [2.48, 2.48, 2.48, 2.49]}, "guest_off_its_site_Å": 0.01, "largest_move_of_a_host_atom_Å": 0.05, "the_cell's_moment_μB": 0, "highest_filled_orbital": {"eV": -0.72, "percent_on_the_guest": 3}, "lowest_empty_orbital": {"eV": 0.76, "percent_on_the_guest": 80}}, "0": {"nearest_atoms_Å": {"As": [2.52, 2.52, 2.52, 2.52]}, "guest_off_its_site_Å": 0.01, "largest_move_of_a_host_atom_Å": 0.07, "the_cell's_moment_μB": 1, "moment_on_the_guest_μB": 0.87, "highest_filled_orbital": {"eV": 0.46, "percent_on_the_guest": 81}, "lowest_empty_orbital": {"eV": 1.08, "percent_on_the_guest": 85}}, "-1": {"nearest_atoms_Å": {"As": [2.54, 2.54, 2.54, 2.54]}, "guest_off_its_site_Å": 0.0, "largest_move_of_a_host_atom_Å": 0.09, "the_cell's_moment_μB": 2, "moment_on_the_guest_μB": 1.46, "highest_filled_orbital": {"eV": 1.14, "percent_on_the_guest": 85}, "lowest_empty_orbital": {"eV": 1.97, "percent_on_the_guest": 6}}}}, "HSE06": {"moments_and_shares": "Hirshfeld's and Voronoi's, in our DFT code", "nearest_atoms_of_the_replaced_atom_Å": {"As": [2.46, 2.46, 2.46, 2.46]}, "by_charge": {"+1": {"nearest_atoms_Å": {"As": [2.47, 2.47, 2.47, 2.47]}, "guest_off_its_site_Å": 0.02, "largest_move_of_a_host_atom_Å": 0.05, "the_cell's_moment_μB": 0, "highest_filled_orbital": {"eV": -0.76, "percent_on_the_guest": 1}, "lowest_empty_orbital": {"eV": 1.33, "percent_on_the_guest": 63}}, "0": {"no_atom_moved_in_this_functional": true, "nearest_atoms_Å": {"As": [2.52, 2.52, 2.52, 2.52]}, "guest_off_its_site_Å": 0.01, "largest_move_of_a_host_atom_Å": 0.07, "the_cell's_moment_μB": 1, "moment_on_the_guest_μB": 0.92, "highest_filled_orbital": {"eV": -0.29, "percent_on_the_guest": 53}, "lowest_empty_orbital": {"eV": 1.82, "percent_on_the_guest": 61}}, "-1": {"nearest_atoms_Å": {"As": [2.55, 2.55, 2.55, 2.55]}, "guest_off_its_site_Å": 0.01, "largest_move_of_a_host_atom_Å": 0.1, "the_cell's_moment_μB": 2, "moment_on_the_guest_μB": 1.63, "highest_filled_orbital": {"eV": 0.66, "percent_on_the_guest": 72}, "lowest_empty_orbital": {"eV": 2.32, "percent_on_the_guest": 3}}}}, "DD-RSH-CAM": {"moments_and_shares": "Hirshfeld's and Voronoi's, in our DFT code", "nearest_atoms_of_the_replaced_atom_Å": {"As": [2.46, 2.46, 2.46, 2.46]}, "by_charge": {"+1": {"nearest_atoms_Å": {"As": [2.46, 2.46, 2.46, 2.46]}, "guest_off_its_site_Å": 0.02, "largest_move_of_a_host_atom_Å": 0.04, "the_cell's_moment_μB": 0, "highest_filled_orbital": {"eV": -0.75, "percent_on_the_guest": 1}, "lowest_empty_orbital": {"eV": 1.56, "percent_on_the_guest": 57}}, "0": {"no_atom_moved_in_this_functional": true, "nearest_atoms_Å": {"As": [2.52, 2.52, 2.52, 2.52]}, "guest_off_its_site_Å": 0.01, "largest_move_of_a_host_atom_Å": 0.07, "the_cell's_moment_μB": 1, "moment_on_the_guest_μB": 0.95, "highest_filled_orbital": {"eV": -0.62, "percent_on_the_guest": 14}, "lowest_empty_orbital": {"eV": 2.01, "percent_on_the_guest": 52}}, "-1": {"nearest_atoms_Å": {"As": [2.56, 2.56, 2.56, 2.56]}, "guest_off_its_site_Å": 0.01, "largest_move_of_a_host_atom_Å": 0.11, "the_cell's_moment_μB": 2, "moment_on_the_guest_μB": 1.68, "highest_filled_orbital": {"eV": 0.26, "percent_on_the_guest": 69}, "lowest_empty_orbital": {"eV": 2.37, "percent_on_the_guest": 2}}}}}, "structure": {"host": {"relaxed_in": "r²SCAN", "relaxed_by": "our DFT code", "cell": {"a": 5.671}, "sites": [["Ga", "3c", 0, 0.5, 0.5], ["Al", "1a", 0, 0, 0], ["As", "4e", 0.2498, 0.2498, 0.2498]], "starting_structure": "an ordered model of a disordered alloy, made by putting other elements into a structure from the Materials Project or the Crystallography Open Database and relaxing it with the learned potential PET-OMat"}, "defect_in_r²SCAN": {"supercell_vectors_Å": [[-5.671, -5.671, 5.671], [-5.671, 5.671, 5.671], [-5.671, 0.0, -11.342]], "the_16_nearest_atoms_from_the_guest_by_charge_Å": {"+1": [["As", -1.43, -1.45, 1.42], ["As", 1.43, -1.45, -1.43], ["As", 1.44, 1.42, 1.44], ["As", -1.44, 1.42, -1.45], ["Al", -0.01, 2.84, 2.84], ["Al", 0.03, -2.86, 2.84], ["Al", 0.02, 2.84, -2.86], ["Ga", -2.86, 0.01, 2.85], ["Ga", -2.86, 2.85, 0.01], ["Al", -0.02, -2.85, -2.85], ["Ga", 2.87, 2.85, -0.02], ["Ga", 2.86, 0.01, -2.86], ["Ga", 2.87, -0.04, 2.85], ["Ga", -2.86, -2.88, -0.04], ["Ga", 2.86, -2.87, 0.02], ["Ga", -2.86, -0.04, -2.87]], "0": [["As", 1.48, 1.44, 1.44], ["As", -1.47, 1.44, -1.45], ["As", 1.47, -1.46, -1.44], ["As", -1.47, -1.46, 1.43], ["Al", 0.01, 2.83, 2.83], ["Al", -0.01, 2.83, -2.84], ["Al", 0.0, -2.85, 2.83], ["Al", 0.0, -2.84, -2.84], ["Ga", -2.86, -0.01, 2.84], ["Ga", 2.87, -0.01, 2.84], ["Ga", 2.87, 2.85, -0.01], ["Ga", 2.86, -0.02, -2.86], ["Ga", -2.87, 2.86, -0.01], ["Ga", -2.86, -0.01, -2.86], ["Ga", 2.87, -2.87, -0.02], ["Ga", -2.86, -2.88, 0.0]], "-1": [["As", 1.47, 1.47, 1.47], ["As", -1.46, 1.47, -1.47], ["As", 1.46, -1.47, -1.47], ["As", -1.46, -1.48, 1.47], ["Al", 0.03, 2.85, 2.84], ["Ga", 2.85, 0.02, 2.85], ["Al", -0.02, 2.85, -2.85], ["Ga", -2.85, 2.85, -0.03], ["Ga", -2.85, 0.02, -2.85], ["Ga", -2.86, -0.04, 2.84], ["Ga", 2.85, 2.85, 0.02], ["Ga", 2.86, -0.03, -2.85], ["Al", -0.02, -2.86, 2.85], ["Al", 0.03, -2.86, -2.85], ["Ga", -2.85, -2.87, 0.03], ["Ga", 2.86, -2.86, -0.04]]}}}, "notes": {"on all the methods": ["Charges from +1 to −3 were calculated, in a supercell of 48 atoms whose images lie 9.8 Å apart. There, at one mean-value k-point, away from Γ, VASP relaxed 29 defect structures with PBEsol, and then, with r²SCAN, the best at each charge that the defect held. A relaxation stops, often at its first step in the second functional, once it is predicted to gain under 4 meV more in the first or 8 meV in the second (16 after its first step), and that gain is counted. One that runs out of steps may have up to 50 meV left. The size correction (after Kumagai and Oba) uses a static permittivity of 12.6. Of the structures in PBEsol, 12 began from random distortions, at charges of +1, 0 and −1. Where PBEsol left other forms near the best there, the lowest few were relaxed in r²SCAN too. That stage found no clearly lower state that is counted.", "Only the nearest neighbours are listed, so longer bonds may be left out.", "Every value leaves out spin–orbit coupling, which in r²SCAN narrows the host's gap by 0.10 eV (8%).", "The host was relaxed with its symmetry kept. On a coarser k-mesh that both codes took, VASP's gap with the supercell's PAW files differs from our DFT code's in HSE06 by −0.017 eV (−1.0%), and in DD-RSH-CAM by −0.084 eV (−4.5%). The conduction-band bottom is set by our DFT code's gap, so depths below it from VASP's cells would change by as much against VASP's own.", "DD-RSH-CAM's share of exact exchange comes from the electronic permittivity in r²SCAN, and wasn't made self-consistent. Fitted to the screening in the random-phase approximation on r²SCAN's bands, its inverse range is 1.20 Å⁻¹.", "The search can still miss a lower structure. In 91 settled defects of a random sample, twelve further random starting structures at each charge that they held lowered the least energy at some Fermi level by over 0.1 eV in 11, in r²SCAN's first supercell. The median of those falls was 0.4 eV (17% of the gap), and the largest 1.9 eV. Counting unstable charges too, 27 of 424 states fell by over 0.1 eV. This record's values include no such further random structures.", "To scale any error here, 0.1 eV is 6% of this crystal's gap in HSE06. The tests and other runs of ours that the methods' notes cite mostly used earlier builds of the programs."], "on r²SCAN": ["Aligned by the mean electrostatic potential, HSE06's valence-band top lies 0.18 eV below r²SCAN's, and its conduction-band bottom 0.21 eV above r²SCAN's, whose gap is 1.28 eV with the supercell's settings. Unless it is said below, a deep level stays put while those edges move, so its depth changes by that edge's shift.", "With r²SCAN, VASP also relaxed the states that are stable or nearly so in a larger supercell, of 96 atoms whose images lie 13.9 Å apart, and corrected them likewise. That changed their energies by −0.15 eV at +1, −0.12 eV at 0 and −0.11 eV at −1. In that cell they and the perfect crystal were last relaxed with four k-points in place of one, which by itself changed their energies by up to 0.06 eV. The results include those changes, while the structures and the relaxation that follows a capture are the first cell's. Any other charge takes the change of the nearest one that was repeated. Counting from the valence-band top, the first cell alone gave (+1/0) at 0.61 eV; (0/−1) at 1.35 eV. A still larger cell might move the formation energy by up to as much again, either way.", "At a charge of +1, it has 4 As at 2.48 Å, where Ga had 4 As at 2.46 Å. At a charge of 0, with one unpaired electron and 85% of the atoms' spin on one Ti, it has 4 As at 2.52 Å, where Ga had 4 As at 2.46 Å. At a charge of −1, with two unpaired electrons and 86% of the atoms' spin on one Ti, it has 4 As at 2.54 Å, where Ga had 4 As at 2.46 Å.", "These energies put the crystal 3 meV per atom above its competing phases of other formulas, which is within the functional's error, so it is taken as level with them, which narrows the chemical potentials' range or fixes them.", "At a charge of +1 the defect can capture an electron from the conduction-band bottom, which frees 1.03 eV. The atoms then move, by 1.2 amu^½ Å in mass-weighted distance, and give 0.10 eV to phonons, so the emission peaks at 0.93 eV. Of that relaxation, 0.03 eV is the correction for the cell's size, mostly for the ions' polarisation beyond it. The motion and its forces are only those within the cell. They relax too little within the cell for the phonons' energy to be told from noise, but by a classical estimate the band is 0.17 eV wide at half its height at 300 K. As it came, that energy is 29 meV, for a Huang–Rhys factor of 3.5, which is only for information. The two states' parabolas cross 2.1 eV up, which is the classical barrier to capture without light. Any error in HSE06's gap passes into these energies. This isn't the light of a transition within Ti's own d or f shells, which wasn't calculated. With so little relaxation the barrier can't be told from noise either. In our tests of an earlier version of this method in GaN, emission peaks were 0.15 to 0.9 eV too low, or 4 to 26% of its gap.", "Where Ti has a partly filled d or f shell, its levels are less sure, since r²SCAN misplaces such a shell.", "With the Fermi level at the valence-band top, the formation energy is 8.48 eV at a charge of −3. By these runs that charge is never stable, and in a larger cell the defect may not keep it.", "The chemical potentials rest on energies at 0 K in r²SCAN, by our DFT code, of the elements, the host and any competing phases, each relaxed within its symmetry and searched for lower magnetic states in small cells. Those phases were picked from lists of known and predicted crystals by earlier calculations and learned potentials' estimates, so one may have been missed. Unmeasured cells that seem to be only the host with a little of the guest weren't counted.", "The formation energy depends only on the difference between the two chemical potentials, and other pairs may give the same."], "on HSE06": ["Our DFT code then relaxed the perfect cell and five of the defect's structures in HSE06, on the same lattice. The perfect cell's atoms hardly moved. The valence-band top and the gap of 1.67 eV are HSE06's by our DFT code for the crystal's own cell, whose atoms were relaxed likewise, but on a k-mesh and with its symmetry kept. That hardly changed the gap.", "At each structure's end our DFT code searched for a lower electronic state, with the net spin free. The atoms were held in that search, so it can miss a state that is lower only once they have moved. At a charge of −3 it found a state 0.73 eV lower, with a net moment of 2.0 μB, which isn't counted, since a carrier is in a band or a wide orbital there, which gains too much by exchange with itself in so small a cell.", "With r²SCAN, VASP also relaxed the states that are stable or nearly so in a larger supercell, of 96 atoms whose images lie 13.9 Å apart, and corrected them likewise. That changed their energies by −0.15 eV at +1, −0.12 eV at 0 and −0.11 eV at −1. In that cell they and the perfect crystal were last relaxed with four k-points in place of one, which by itself changed their energies by up to 0.06 eV. HSE06 wasn't run in that cell, and its energies at those charges are given the same changes. Any other charge takes the change of the nearest one that was repeated.", "As the Fermi level rises through the gap, the defect's charge goes from +1 to 0, then −1. (+1/0) lies 0.35 eV above the valence-band top and 1.32 eV below the conduction-band bottom. (0/−1) lies 1.32 eV above the valence-band top and 0.35 eV below the conduction-band bottom.", "Counting from the valence-band top, the study from r²SCAN's energies, in the same gap, has (+1/0) at 0.64 eV; (0/−1) at 1.36 eV.", "At a charge of +1, it has 4 As at 2.47 Å, where Ga had 4 As at 2.46 Å. At a charge of 0, with one unpaired electron and 91% of the atoms' spin on one Ti, it has 4 As at 2.52 Å, where Ga had 4 As at 2.46 Å. At a charge of −1, with two unpaired electrons and 81% of the atoms' spin on one Ti, it has 4 As at 2.55 Å, where Ga had 4 As at 2.46 Å.", "The defect's own relaxation in HSE06 gained 0.00 eV at +1, 0.00 eV at 0, 0.01 eV at −1 and 0.05 eV at −3.", "At a charge of −1 the defect can capture a hole from the valence-band top, which frees 1.32 eV. The atoms then move, by 1.4 amu^½ Å in mass-weighted distance, and give 0.10 eV to phonons, so the emission peaks at 1.22 eV. Of that relaxation, 0.03 eV is the correction for the cell's size, mostly for the ions' polarisation beyond it. The motion and its forces are only those within the cell. They relax too little within the cell for the phonons' energy to be told from noise, but by a classical estimate the band is 0.17 eV wide at half its height at 300 K. As it came, that energy is 31 meV, for a Huang–Rhys factor of 3.4, which is only for information. The two states' parabolas cross 3.6 eV up, which is the classical barrier to capture without light. Any error in HSE06's gap passes into these energies. This isn't the light of a transition within Ti's own d or f shells, which wasn't calculated. With so little relaxation the barrier can't be told from noise either. This hybrid's light, as it's calculated here, wasn't checked against measurement.", "Where Ti has a partly filled d or f shell, its levels are less sure, since its starting structures and spins come from semilocal functionals, and a hybrid too can misplace such a shell."], "on DD-RSH-CAM": ["Our DFT code then relaxed the perfect cell and five of the defect's structures in DD-RSH-CAM, on the same lattice. The perfect cell's atoms moved by up to 0.01 Å, which gained 0.01 eV, and the defect's structures were given the same moves beforehand. The valence-band top and the gap of 1.89 eV are DD-RSH-CAM's by our DFT code for the crystal's own cell, whose atoms were relaxed likewise, but on a k-mesh and with its symmetry kept. That widened the gap by 0.01 eV. DD-RSH-CAM's share of exact exchange falls from 100% at short range to 9% at long range, which is the inverse of the crystal's electronic permittivity, and is half way between at 0.4 Å.", "At each structure's end our DFT code searched for a lower electronic state, with the net spin free. The atoms were held in that search, so it can miss a state that is lower only once they have moved. For the states that count it found none more than 0.03 eV lower.", "With r²SCAN, VASP also relaxed the states that are stable or nearly so in a larger supercell, of 96 atoms whose images lie 13.9 Å apart, and corrected them likewise. That changed their energies by −0.15 eV at +1, −0.12 eV at 0 and −0.11 eV at −1. In that cell they and the perfect crystal were last relaxed with four k-points in place of one, which by itself changed their energies by up to 0.06 eV. DD-RSH-CAM wasn't run in that cell, and its energies at those charges are given the same changes. Any other charge takes the change of the nearest one that was repeated.", "As the Fermi level rises through the gap, the defect's charge goes from +1 to 0, then −1. (+1/0) lies 0.22 eV above the valence-band top and 1.67 eV below the conduction-band bottom. (0/−1) lies 1.28 eV above the valence-band top and 0.61 eV below the conduction-band bottom.", "Counting from the valence-band top, the study from r²SCAN's energies, in HSE06's gap of 1.7 eV, has (+1/0) at 0.64 eV; (0/−1) at 1.36 eV. That puts (+1/0) 1.03 eV and (0/−1) 0.31 eV below HSE06's conduction-band bottom.", "At a charge of +1, it has 4 As at 2.46 Å, where Ga had 4 As at 2.46 Å. At a charge of 0, with one unpaired electron and 93% of the atoms' spin on one Ti, it has 4 As at 2.52 Å, where Ga had 4 As at 2.46 Å. At a charge of −1, with two unpaired electrons and 84% of the atoms' spin on one Ti, it has 4 As at 2.56 Å, where Ga had 4 As at 2.46 Å.", "In DD-RSH-CAM some of the charge is in a band at a charge of −3, so that state is left out.", "The defect's own relaxation in DD-RSH-CAM gained 0.01 eV at +1, 0.00 eV at 0 and 0.01 eV at −1.", "At a charge of −1 the defect can capture a hole from the valence-band top, which frees 1.28 eV. The atoms then move, by 1.6 amu^½ Å in mass-weighted distance, and give 0.12 eV to phonons, so the emission peaks at 1.16 eV. Of that relaxation, 0.03 eV is the correction for the cell's size, mostly for the ions' polarisation beyond it. The motion and its forces are only those within the cell. By the forces that set off that motion, the phonons' mean energy is 30 meV, and so the Huang–Rhys factor is 4.0. That makes the band 0.14 eV wide at half its height in the cold, and 0.20 eV at 300 K. The two states' parabolas cross 2.8 eV up, which is the classical barrier to capture without light. Any error in DD-RSH-CAM's gap passes into these energies. Stiff modes rule the phonons' mean energy, so the Huang–Rhys factor is a lower bound. This isn't the light of a transition within Ti's own d or f shells, which wasn't calculated. This hybrid's light, as it's calculated here, wasn't checked against measurement.", "Where Ti has a partly filled d or f shell, its levels are less sure, since its starting structures and spins come from semilocal functionals, and a hybrid too can misplace such a shell."]}, "run_times": ["HSE06 single point, with a search for lower states, in our DFT code, 2 runs (48 atoms): 146 to 440 s each on 8 vCPUs (AMD EPYC).", "HSE06 relaxation, with a search for lower states, in our DFT code, 6 runs (48 atoms): 74 to 1,143 s each on 8 vCPUs (AMD EPYC, Intel Xeon).", "HSE06 band edges of the host in our DFT code, 2 runs (8 atoms): 8 to 12 s each on 16 vCPUs (AMD EPYC).", "HSE06 relaxation of the host's own cell in our DFT code (8 atoms): 14 s on 8 vCPUs (AMD EPYC).", "DD-RSH-CAM single point, with a search for lower states, in our DFT code, 2 runs (48 atoms): 524 to 850 s each on 8 vCPUs (AMD EPYC, Intel Xeon).", "DD-RSH-CAM relaxation, with a search for lower states, in our DFT code, 6 runs (48 atoms): 177 to 749 s each on 8 vCPUs (AMD EPYC, Intel Xeon).", "DD-RSH-CAM band edges of the host in our DFT code, 2 runs (8 atoms): 10 to 13 s each on 16 vCPUs (AMD EPYC).", "DD-RSH-CAM relaxation of the host's own cell in our DFT code (8 atoms): 29 s on 8 vCPUs (Intel Xeon).", "HSE06 single point of a reference in our DFT code, 2 runs (2 to 4 atoms): 21 to 31 s each on 8 vCPUs (AMD EPYC).", "r²SCAN single point, with a search for lower states, in our DFT code, 4 runs (48 atoms): 27 to 137 s each on 8 vCPUs (AMD EPYC, Intel Xeon).", "r²SCAN single point of a reference in our DFT code, 2 runs (2 to 4 atoms): 4 to 8 s each on 8 vCPUs (AMD EPYC).", "G₀W₀ of the host in our DFT code (8 atoms): 9 s on 16 vCPUs (AMD EPYC).", "G₀W₀ of a doped supercell in our DFT code (48 atoms): 53 s on 16 vCPUs (AMD EPYC)."]}